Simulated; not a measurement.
{"material": "amorphous Al₀.₉Si₀.₁O₁.₅₅ on 4H-SiC", "family": "amorphous insulators on GaN and silicon carbide", "design": {"channel": "4H-SiC", "host": "Al", "guest": "Si", "share": 0.1, "nitrogen": 0}, "what": "one periodic stack of amorphous Al₀.₉Si₀.₁O₁.₅₅ and 4H-SiC(0001), with two interfaces", "formula": "Al40C120H24O80Si124", "method": "Quenched from the melt with the learned potential PET-MAD, and partly relaxed in r²SCAN with the channel's inner planes held. The barriers use this stack's line-up, HSE06 edges for the channel, and dielectric-dependent PBE0 edges for the vibrating glass. The channel is two mirrored halves, whose backs are capped with hydrogen and face each other across a gap.", "check_against_measurements": {"summary": "Barriers for holes were compared with 18 photoemission values from three groups, mostly of simple oxides on GaN. A change of insulator within one group's values was 0.63 eV off, against 1.03 eV for predicting no change, but among the metal oxides alone it was hardly better than predicting no change. Barriers for electrons failed the same check (1.6 eV off, no better than no change), and oxynitrides, the interface's own dipole and the other properties are unchecked.", "properties": {"barrier for holes": {"bar": "missed, with an error in a change of 0.63 eV, where 0.5 was allowed and predicting no change gives 1.03", "least_change_taken_as_resolved": "0.65 eV"}}, "failed": {"barrier for electrons": "an error in a change of 1.63 eV, against a bar of 0.50 and 1.60 for predicting no change"}}, "known_limit": "Against 12 measured cases on GaN and SiC, ten of this method's conduction edges were within about 0.8 eV, as often high as low. MgO's was about 3 eV too low, and that of an oxide of Al and Ti 1.5 eV too high. So a change in the barrier for electrons between insulators was no better than predicting none.", "caveats": ["By our own rule, a cell is partly crystallised if its cations' strongest Bragg peak is over half a perfect crystal's. Glassy ones have 0.15 to 0.4 of it, and some lie between.", "The hybrid's gaps of these glasses can miss those of real films by about 2 eV either way. Silica's is 9.9 eV against a measured 8.9 (Afanas'ev and Stesmans, 2000), and MgO's barriers on GaN are 2.3 eV for holes and 0.1 for electrons, against a measured 1.2 and 2.8 (Supardan and colleagues, 2019)."], "against_photoemission": "This very pair wasn't compared. In the check's Al₂O₃ on 4H-SiC, the insulator's conduction edge over the channel's valence edge is 0.82 eV below one group's measured value, and the barrier for holes is 0.71 eV above one group's measured value. This design may miss by another amount.", "quench_ps": 13.8, "partly_crystallised": false, "strongest_bragg_peak_of_the_cations": 0.191, "barriers_ev": {"electrons": 0.657, "holes": 3.708}, "r2scan_gap_at_one_k_point_ev": 2.542, "largest_force_left_ev_angstrom": 0.081, "structure_from_learned_potential": {"lattice_angstrom": [[9.228, 5.328, 0.0], [-9.228, 5.328, 0.0], [0.0, 0.0, 44.7]], "sites_fractional": [["Si", 0.001, 0.5024, 0.6136], ["Si", 0.1636, 0.8314, 0.6128], ["Si", 0.0046, 0.0051, 0.6132], ["Si", 0.1702, 0.3341, 0.6134], ["Si", 0.3309, 0.6686, 0.614], ["Si", 0.3357, 0.1687, 0.6114], ["Si", 0.5007, 0.5076, 0.6135], ["Si", 0.664, 0.8354, 0.6153], ["Si", 0.5, 0.0056, 0.6138], ["Si", 0.6649, 0.3384, 0.614], ["Si", 0.8354, 0.6723, 0.6125], ["Si", 0.8276, 0.1649, 0.6161], ["C", 0.1671, 0.6684, 0.5987], ["C", 0.3316, 0.9991, 0.5992], ["C", 0.1687, 0.1694, 0.5985], ["C", 0.3319, 0.5034, 0.5993], ["C", 0.4987, 0.8359, 0.6003], ["C", 0.4997, 0.3387, 0.5989], ["C", 0.6684, 0.6721, 0.5993], ["C", 0.8332, 0.0007, 0.6009], ["C", 0.6663, 0.1709, 0.5994], ["C", 0.8336, 0.5032, 0.5998], ["C", 0.0015, 0.8373, 0.5986], ["C", 0.999, 0.3318, 0.6012], ["Si", 0.1672, 0.667, 0.5567], ["Si", 0.3332, 0.9994, 0.5568], ["Si", 0.1668, 0.1672, 0.5565], ["Si", 0.3328, 0.5006, 0.557], ["Si", 0.4998, 0.8337, 0.5574], ["Si", 0.5002, 0.3346, 0.5568], ["Si", 0.667, 0.668, 0.557], ["Si", 0.8328, 0.9998, 0.5577], ["Si", 0.6669, 0.1675, 0.5573], ["Si", 0.8331, 0.5002, 0.5572], ["Si", 0.0002, 0.8341, 0.5566], ["Si", 0.9993, 0.3325, 0.5578], ["C", 0.1667, 0.5, 0.5428], ["C", 0.3333, 0.8333, 0.5428], ["C", 0.1667, 1.0, 0.5428], ["C", 0.3333, 0.3333, 0.5428], ["C", 0.5, 0.6667, 0.5428], ["C", 0.5, 0.1667, 0.5428], ["C", 0.6667, 0.5, 0.5428], ["C", 0.8333, 0.8333, 0.5428], ["C", 0.6667, 1.0, 0.5428], ["C", 0.8333, 0.3333, 0.5428], ["C", 0.0, 0.6667, 0.5428], ["C", 0.0, 0.1667, 0.5428], ["Si", 0.1667, 0.5, 0.5004], ["Si", 0.3333, 0.8333, 0.5004], ["Si", 0.1667, 1.0, 0.5004], ["Si", 0.3333, 0.3333, 0.5004], ["Si", 0.5, 0.6667, 0.5004], ["Si", 0.5, 0.1667, 0.5004], ["Si", 0.6667, 0.5, 0.5004], ["Si", 0.8333, 0.8333, 0.5004], ["Si", 0.6667, 1.0, 0.5004], ["Si", 0.8333, 0.3333, 0.5004], ["Si", 0.0, 0.6667, 0.5004], ["Si", 0.0, 0.1667, 0.5004], ["C", 0.1667, 0.6667, 0.4863], ["C", 0.3333, 0.0, 0.4863], ["C", 0.1667, 0.1667, 0.4863], ["C", 0.3333, 0.5, 0.4863], ["C", 0.5, 0.8333, 0.4863], ["C", 0.5, 0.3333, 0.4863], ["C", 0.6667, 0.6667, 0.4863], ["C", 0.8333, 0.0, 0.4863], ["C", 0.6667, 0.1667, 0.4863], ["C", 0.8333, 0.5, 0.4863], ["C", 0.0, 0.8333, 0.4863], ["C", 0.0, 0.3333, 0.4863], ["Si", 0.1667, 0.6667, 0.4441], ["Si", 0.3333, 0.0, 0.4441], ["Si", 0.1667, 0.1667, 0.4441], ["Si", 0.3333, 0.5, 0.4441], ["Si", 0.5, 0.8333, 0.4441], ["Si", 0.5, 0.3333, 0.4441], ["Si", 0.6667, 0.6667, 0.4441], ["Si", 0.8333, 0.0, 0.4441], ["Si", 0.6667, 0.1667, 0.4441], ["Si", 0.8333, 0.5, 0.4441], ["Si", 0.0, 0.8333, 0.4441], ["Si", 0.0, 0.3333, 0.4441], ["C", 1.0, 0.5, 0.4301], ["C", 0.1667, 0.8333, 0.4301], ["C", 0.0, 0.0, 0.4301], ["C", 0.1667, 0.3333, 0.4301], ["C", 0.3333, 0.6667, 0.4301], ["C", 0.3333, 0.1667, 0.4301], ["C", 0.5, 0.5, 0.4301], ["C", 0.6667, 0.8333, 0.4301], ["C", 0.5, 1.0, 0.4301], ["C", 0.6667, 0.3333, 0.4301], ["C", 0.8333, 0.6667, 0.4301], ["C", 0.8333, 0.1667, 0.4301], ["Si", 1.0, 0.5, 0.3878], ["Si", 0.1667, 0.8333, 0.3878], ["Si", 0.0, 0.0, 0.3878], ["Si", 0.1667, 0.3333, 0.3878], ["Si", 0.3333, 0.6667, 0.3878], ["Si", 0.3333, 0.1667, 0.3878], ["Si", 0.5, 0.5, 0.3878], ["Si", 0.6667, 0.8333, 0.3878], ["Si", 0.5, 1.0, 0.3878], ["Si", 0.6667, 0.3333, 0.3878], ["Si", 0.8333, 0.6667, 0.3878], ["Si", 0.8333, 0.1667, 0.3878], ["C", 0.1667, 0.6667, 0.3736], ["C", 0.3333, 0.0, 0.3736], ["C", 0.1667, 0.1667, 0.3736], ["C", 0.3333, 0.5, 0.3736], ["C", 0.5, 0.8333, 0.3736], ["C", 0.5, 0.3333, 0.3736], ["C", 0.6667, 0.6667, 0.3736], ["C", 0.8333, 0.0, 0.3736], ["C", 0.6667, 0.1667, 0.3736], ["C", 0.8333, 0.5, 0.3736], ["C", 0.0, 0.8333, 0.3736], ["C", 0.0, 0.3333, 0.3736], ["H", 0.1667, 0.6667, 0.3497], ["H", 0.3333, 0.0, 0.3497], ["H", 0.1667, 0.1667, 0.3497], ["H", 0.3333, 0.5, 0.3497], ["H", 0.5, 0.8333, 0.3497], ["H", 0.5, 0.3333, 0.3497], ["H", 0.6667, 0.6667, 0.3497], ["H", 0.8333, 0.0, 0.3497], ["H", 0.6667, 0.1667, 0.3497], ["H", 0.8333, 0.5, 0.3497], ["H", 0.0, 0.8333, 0.3497], ["H", 0.0, 0.3333, 0.3497], ["Si", 0.999, 0.5033, 0.001], ["Si", 0.1627, 0.8353, 0.0002], ["Si", 0.0014, 0.0072, 0.0006], ["Si", 0.1709, 0.3501, 0.9987], ["Si", 0.3381, 0.6844, 0.998], ["Si", 0.3301, 0.1683, 0.0013], ["Si", 0.498, 0.5031, 0.0001], ["Si", 0.6729, 0.8385, 0.999], ["Si", 0.5085, 0.0074, 0.9989], ["Si", 0.661, 0.3373, 0.0008], ["Si", 0.8342, 0.671, 0.0004], ["Si", 0.836, 0.1752, 0.9998], ["C", 0.1675, 0.6725, 0.0138], ["C", 0.3349, 0.0014, 0.0124], ["C", 0.1682, 0.1766, 0.0136], ["C", 0.3365, 0.5134, 0.0131], ["C", 0.5074, 0.8423, 0.0133], ["C", 0.4957, 0.3349, 0.0148], ["C", 0.6669, 0.67, 0.0134], ["C", 0.8348, 0.0063, 0.0135], ["C", 0.6675, 0.1731, 0.0141], ["C", 0.8301, 0.5016, 0.0144], ["C", 0.0008, 0.8391, 0.0149], ["C", 0.0018, 0.3385, 0.0142], ["Si", 0.167, 0.6677, 0.0562], ["Si", 0.3337, 0.9998, 0.056], ["Si", 0.167, 0.1691, 0.0562], ["Si", 0.3337, 0.5028, 0.0557], ["Si", 0.5015, 0.8348, 0.0559], ["Si", 0.4992, 0.3335, 0.0568], ["Si", 0.6666, 0.6674, 0.056], ["Si", 0.8333, 0.0008, 0.056], ["Si", 0.6667, 0.1675, 0.0564], ["Si", 0.8325, 0.4999, 0.0564], ["Si", 0.0002, 0.834, 0.0566], ["Si", 0.0005, 0.334, 0.0563], ["C", 0.1667, 0.5, 0.0703], ["C", 0.3333, 0.8333, 0.0703], ["C", 0.1667, 1.0, 0.0703], ["C", 0.3333, 0.3333, 0.0703], ["C", 0.5, 0.6667, 0.0703], ["C", 0.5, 0.1667, 0.0703], ["C", 0.6667, 0.5, 0.0703], ["C", 0.8333, 0.8333, 0.0703], ["C", 0.6667, 1.0, 0.0703], ["C", 0.8333, 0.3333, 0.0703], ["C", 0.0, 0.6667, 0.0703], ["C", 0.0, 0.1667, 0.0703], ["Si", 0.1667, 0.5, 0.1127], ["Si", 0.3333, 0.8333, 0.1127], ["Si", 0.1667, 1.0, 0.1127], ["Si", 0.3333, 0.3333, 0.1127], ["Si", 0.5, 0.6667, 0.1127], ["Si", 0.5, 0.1667, 0.1127], ["Si", 0.6667, 0.5, 0.1127], ["Si", 0.8333, 0.8333, 0.1127], ["Si", 0.6667, 1.0, 0.1127], ["Si", 0.8333, 0.3333, 0.1127], ["Si", 0.0, 0.6667, 0.1127], ["Si", 0.0, 0.1667, 0.1127], ["C", 0.1667, 0.6667, 0.1268], ["C", 0.3333, 0.0, 0.1268], ["C", 0.1667, 0.1667, 0.1268], ["C", 0.3333, 0.5, 0.1268], ["C", 0.5, 0.8333, 0.1268], ["C", 0.5, 0.3333, 0.1268], ["C", 0.6667, 0.6667, 0.1268], ["C", 0.8333, 0.0, 0.1268], ["C", 0.6667, 0.1667, 0.1268], ["C", 0.8333, 0.5, 0.1268], ["C", 0.0, 0.8333, 0.1268], ["C", 0.0, 0.3333, 0.1268], ["Si", 0.1667, 0.6667, 0.169], ["Si", 0.3333, 0.0, 0.169], ["Si", 0.1667, 0.1667, 0.169], ["Si", 0.3333, 0.5, 0.169], ["Si", 0.5, 0.8333, 0.169], ["Si", 0.5, 0.3333, 0.169], ["Si", 0.6667, 0.6667, 0.169], ["Si", 0.8333, 0.0, 0.169], ["Si", 0.6667, 0.1667, 0.169], ["Si", 0.8333, 0.5, 0.169], ["Si", 0.0, 0.8333, 0.169], ["Si", 0.0, 0.3333, 0.169], ["C", 1.0, 0.5, 0.1829], ["C", 0.1667, 0.8333, 0.1829], ["C", 0.0, 0.0, 0.1829], ["C", 0.1667, 0.3333, 0.1829], ["C", 0.3333, 0.6667, 0.1829], ["C", 0.3333, 0.1667, 0.1829], ["C", 0.5, 0.5, 0.1829], ["C", 0.6667, 0.8333, 0.1829], ["C", 0.5, 1.0, 0.1829], ["C", 0.6667, 0.3333, 0.1829], ["C", 0.8333, 0.6667, 0.1829], ["C", 0.8333, 0.1667, 0.1829], ["Si", 1.0, 0.5, 0.2253], ["Si", 0.1667, 0.8333, 0.2253], ["Si", 0.0, 0.0, 0.2253], ["Si", 0.1667, 0.3333, 0.2253], ["Si", 0.3333, 0.6667, 0.2253], ["Si", 0.3333, 0.1667, 0.2253], ["Si", 0.5, 0.5, 0.2253], ["Si", 0.6667, 0.8333, 0.2253], ["Si", 0.5, 1.0, 0.2253], ["Si", 0.6667, 0.3333, 0.2253], ["Si", 0.8333, 0.6667, 0.2253], ["Si", 0.8333, 0.1667, 0.2253], ["C", 0.1667, 0.6667, 0.2394], ["C", 0.3333, 0.0, 0.2394], ["C", 0.1667, 0.1667, 0.2394], ["C", 0.3333, 0.5, 0.2394], ["C", 0.5, 0.8333, 0.2394], ["C", 0.5, 0.3333, 0.2394], ["C", 0.6667, 0.6667, 0.2394], ["C", 0.8333, 0.0, 0.2394], ["C", 0.6667, 0.1667, 0.2394], ["C", 0.8333, 0.5, 0.2394], ["C", 0.0, 0.8333, 0.2394], ["C", 0.0, 0.3333, 0.2394], ["H", 0.1667, 0.6667, 0.2634], ["H", 0.3333, 0.0, 0.2634], ["H", 0.1667, 0.1667, 0.2634], ["H", 0.3333, 0.5, 0.2634], ["H", 0.5, 0.8333, 0.2634], ["H", 0.5, 0.3333, 0.2634], ["H", 0.6667, 0.6667, 0.2634], ["H", 0.8333, 0.0, 0.2634], ["H", 0.6667, 0.1667, 0.2634], ["H", 0.8333, 0.5, 0.2634], ["H", 0.0, 0.8333, 0.2634], ["H", 0.0, 0.3333, 0.2634], ["O", 0.8044, 0.1424, 0.6519], ["Si", 0.8018, 0.4914, 0.7377], ["O", 0.1102, 0.2289, 0.7018], ["Al", 0.7664, 0.6243, 0.6832], ["O", 0.0529, 0.3608, 0.9106], ["O", 0.4925, 0.4067, 0.8145], ["Al", 0.4599, 0.447, 0.7126], ["Al", 0.9843, 0.6534, 0.9477], ["O", 0.6836, 0.3321, 0.7472], ["Al", 0.6508, 0.0212, 0.6748], ["Al", 0.1555, 0.6564, 0.6713], ["O", 0.6859, 0.8411, 0.9622], ["Al", 0.1127, 0.4904, 0.8395], ["Al", 0.4217, 0.5013, 0.834], ["O", 0.1781, 0.3847, 0.963], ["O", 0.9004, 0.7916, 0.7007], ["O", 0.2805, 0.1494, 0.7527], ["Al", 0.9446, 0.4331, 0.9021], ["Al", 0.8647, 0.7969, 0.7393], ["Al", 0.8784, 0.5766, 0.7897], ["O", 0.3413, 0.163, 0.6482], ["O", 0.3057, 0.2349, 0.8576], ["O", 0.8448, 0.919, 0.909], ["Al", 0.2174, 0.9888, 0.7301], ["O", 0.9711, 0.4817, 0.8625], ["Al", 0.3762, 0.7488, 0.8199], ["O", 0.9636, 0.5988, 0.9118], ["O", 0.7446, 0.8441, 0.7518], ["O", 0.6407, 0.8337, 0.6524], ["Si", 0.2059, 0.4169, 0.9269], ["O", 0.6212, 0.0437, 0.7567], ["Al", 0.4113, 0.97, 0.8677], ["O", 0.9743, 0.6985, 0.8184], ["Al", 0.366, 0.819, 0.7211], ["O", 0.8491, 0.6744, 0.9646], ["O", 0.1753, 0.0091, 0.6939], ["O", 0.9074, 0.2911, 0.7339], ["O", 0.1043, 0.5003, 0.6993], ["O", 0.8179, 0.5147, 0.7029], ["O", 0.0305, 0.3545, 0.814], ["O", 0.0192, 0.0223, 0.8575], ["O", 0.0066, 0.1427, 0.7622], ["O", 0.3546, 0.9554, 0.7424], ["O", 0.8809, 0.7461, 0.8732], ["O", 0.4874, 0.1924, 0.7917], ["Al", 0.0968, 0.3037, 0.7852], ["Al", 0.7098, 0.1926, 0.7301], ["Al", 0.6345, 0.8976, 0.7358], ["O", 0.5214, 0.8495, 0.6994], ["Si", 0.9642, 0.9194, 0.886], ["O", 0.8271, 0.1879, 0.9638], ["Al", 0.9522, 0.1557, 0.7244], ["O", 0.9995, 0.5161, 0.9651], ["Al", 0.497, 0.669, 0.6734], ["O", 0.3204, 0.1545, 0.9628], ["O", 0.5345, 0.0235, 0.9606], ["O", 0.6484, 0.3424, 0.6501], ["O", 0.0188, 0.5179, 0.6493], ["O", 0.147, 0.9788, 0.8049], ["O", 0.3224, 0.6652, 0.6523], ["O", 0.5048, 0.5363, 0.6489], ["Al", 0.878, 0.5719, 0.8496], ["Al", 0.6204, 0.2902, 0.8866], ["O", 0.7679, 0.4457, 0.8166], ["O", 0.0353, 0.0138, 0.65], ["Al", 0.1171, 0.0668, 0.7741], ["O", 0.0469, 0.9062, 0.7508], ["O", 0.4222, 0.6224, 0.8037], ["O", 0.5047, 0.0229, 0.6505], ["O", 0.4715, 0.2572, 0.9091], ["Al", 0.6929, 0.622, 0.8828], ["O", 0.5574, 0.8198, 0.9123], ["Al", 0.2159, 0.1738, 0.6748], ["O", 0.2837, 0.5205, 0.8539], ["Al", 0.3931, 0.294, 0.7789], ["O", 0.8533, 0.6967, 0.6493], ["O", 0.4027, 0.9536, 0.9064], ["O", 0.9593, 0.5367, 0.7573], ["Al", 0.4234, 0.6696, 0.8825], ["O", 0.4381, 0.8182, 0.857], ["O", 0.7911, 0.6173, 0.7585], ["Al", 0.3821, 0.5764, 0.7645], ["O", 0.4397, 0.4496, 0.7535], ["O", 0.3547, 0.5198, 0.6982], ["O", 0.4882, 0.4773, 0.9644], ["O", 0.3174, 0.5757, 0.9137], ["O", 0.0145, 0.0106, 0.9645], ["Al", 0.6903, 0.2014, 0.9464], ["O", 0.5502, 0.1751, 0.855], ["Al", 0.0556, 0.4685, 0.7366], ["Al", 0.4648, 0.0304, 0.7745], ["O", 0.1297, 0.0084, 0.9072], ["O", 0.6146, 0.6114, 0.7007], ["O", 0.1441, 0.8369, 0.9614], ["O", 0.1863, 0.4621, 0.7606], ["O", 0.1885, 0.3213, 0.6505], ["O", 0.7038, 0.469, 0.871], ["O", 0.6627, 0.6472, 0.919], ["O", 0.2817, 0.3146, 0.9208], ["Al", 0.5093, 0.2056, 0.6719], ["O", 0.7727, 0.0441, 0.711], ["O", 0.2467, 0.9454, 0.8518], ["O", 0.5455, 0.6166, 0.8633], ["O", 0.2042, 0.7638, 0.704], ["O", 0.7507, 0.2832, 0.91], ["O", 0.2187, 0.246, 0.7982], ["Al", 0.1843, 0.0782, 0.8386], ["O", 0.3494, 0.733, 0.963], ["O", 0.1865, 0.6667, 0.8229], ["O", 0.6048, 0.1481, 0.6973], ["O", 0.414, 0.2813, 0.6956], ["O", 0.143, 0.8099, 0.6502], ["O", 0.6286, 0.3156, 0.9633], ["Al", 0.1517, 0.0006, 0.947], ["Al", 0.175, 0.8324, 0.8184], ["Al", 0.5825, 0.3051, 0.8227], ["O", 0.3745, 0.8982, 0.8026], ["Al", 0.1794, 0.4033, 0.6842], ["O", 0.4356, 0.746, 0.749], ["Al", 0.4417, 0.865, 0.9349], ["Al", 0.0323, 0.8695, 0.6711], ["Si", 0.693, 0.8065, 0.9272], ["Al", 0.2863, 0.1969, 0.8947], ["Al", 0.4539, 0.3255, 0.9445]]}, "structure_after_r2scan": {"lattice_angstrom": [[9.228, 5.328, 0.0], [-9.228, 5.328, 0.0], [0.0, 0.0, 44.7]], "sites_fractional": [["Si", 0.9997, 0.4981, 0.6138], ["Si", 0.1627, 0.8272, 0.6125], ["Si", 0.0034, 0.0006, 0.613], ["Si", 0.1689, 0.3299, 0.6131], ["Si", 0.3298, 0.664, 0.6138], ["Si", 0.334, 0.1639, 0.6112], ["Si", 0.4995, 0.5031, 0.6129], ["Si", 0.6632, 0.8315, 0.6147], ["Si", 0.4987, 0.0008, 0.6132], ["Si", 0.6633, 0.3331, 0.614], ["Si", 0.8338, 0.6675, 0.612], ["Si", 0.8268, 0.1604, 0.6157], ["C", 0.166, 0.6643, 0.5987], ["C", 0.3306, 0.9952, 0.5989], ["C", 0.1674, 0.1653, 0.5984], ["C", 0.331, 0.4995, 0.5991], ["C", 0.4977, 0.832, 0.6001], ["C", 0.4985, 0.3346, 0.5989], ["C", 0.6674, 0.6684, 0.5991], ["C", 0.8328, 0.9971, 0.6007], ["C", 0.6656, 0.1671, 0.5993], ["C", 0.8324, 0.4988, 0.5999], ["C", 0.0002, 0.8332, 0.5985], ["C", 0.9979, 0.3285, 0.6012], ["Si", 0.167, 0.6663, 0.5567], ["Si", 0.3329, 0.9986, 0.5566], ["Si", 0.1667, 0.1665, 0.5565], ["Si", 0.3326, 0.4999, 0.5569], ["Si", 0.4994, 0.8329, 0.5573], ["Si", 0.4999, 0.3339, 0.5569], ["Si", 0.667, 0.6674, 0.5569], ["Si", 0.8329, 0.9991, 0.5576], ["Si", 0.6668, 0.167, 0.5573], ["Si", 0.8328, 0.4992, 0.5572], ["Si", 0.0, 0.8335, 0.5565], ["Si", 0.9992, 0.332, 0.5578], ["C", 0.1667, 0.5, 0.5428], ["C", 0.3333, 0.8333, 0.5428], ["C", 0.1667, 1.0, 0.5428], ["C", 0.3333, 0.3333, 0.5428], ["C", 0.5, 0.6667, 0.5428], ["C", 0.5, 0.1667, 0.5428], ["C", 0.6667, 0.5, 0.5428], ["C", 0.8333, 0.8333, 0.5428], ["C", 0.6667, 1.0, 0.5428], ["C", 0.8333, 0.3333, 0.5428], ["C", 0.0, 0.6667, 0.5428], ["C", 0.0, 0.1667, 0.5428], ["Si", 0.1667, 0.5, 0.5004], ["Si", 0.3333, 0.8333, 0.5004], ["Si", 0.1667, 1.0, 0.5004], ["Si", 0.3333, 0.3333, 0.5004], ["Si", 0.5, 0.6667, 0.5004], ["Si", 0.5, 0.1667, 0.5004], ["Si", 0.6667, 0.5, 0.5004], ["Si", 0.8333, 0.8333, 0.5004], ["Si", 0.6667, 1.0, 0.5004], ["Si", 0.8333, 0.3333, 0.5004], ["Si", 0.0, 0.6667, 0.5004], ["Si", 0.0, 0.1667, 0.5004], ["C", 0.1667, 0.6667, 0.4863], ["C", 0.3333, 0.0, 0.4863], ["C", 0.1667, 0.1667, 0.4863], ["C", 0.3333, 0.5, 0.4863], ["C", 0.5, 0.8333, 0.4863], ["C", 0.5, 0.3333, 0.4863], ["C", 0.6667, 0.6667, 0.4863], ["C", 0.8333, 0.0, 0.4863], ["C", 0.6667, 0.1667, 0.4863], ["C", 0.8333, 0.5, 0.4863], ["C", 0.0, 0.8333, 0.4863], ["C", 0.0, 0.3333, 0.4863], ["Si", 0.1667, 0.6667, 0.4441], ["Si", 0.3333, 0.0, 0.4441], ["Si", 0.1667, 0.1667, 0.4441], ["Si", 0.3333, 0.5, 0.4441], ["Si", 0.5, 0.8333, 0.4441], ["Si", 0.5, 0.3333, 0.4441], ["Si", 0.6667, 0.6667, 0.4441], ["Si", 0.8333, 0.0, 0.4441], ["Si", 0.6667, 0.1667, 0.4441], ["Si", 0.8333, 0.5, 0.4441], ["Si", 0.0, 0.8333, 0.4441], ["Si", 0.0, 0.3333, 0.4441], ["C", 1.0, 0.5, 0.4301], ["C", 0.1667, 0.8333, 0.4301], ["C", 0.0, 0.0, 0.4301], ["C", 0.1667, 0.3333, 0.4301], ["C", 0.3333, 0.6667, 0.4301], ["C", 0.3333, 0.1667, 0.4301], ["C", 0.5, 0.5, 0.4301], ["C", 0.6667, 0.8333, 0.4301], ["C", 0.5, 1.0, 0.4301], ["C", 0.6667, 0.3333, 0.4301], ["C", 0.8333, 0.6667, 0.4301], ["C", 0.8333, 0.1667, 0.4301], ["Si", 1.0, 0.5, 0.3878], ["Si", 0.1667, 0.8333, 0.3878], ["Si", 0.0, 0.0, 0.3878], ["Si", 0.1667, 0.3333, 0.3878], ["Si", 0.3333, 0.6667, 0.3878], ["Si", 0.3333, 0.1667, 0.3878], ["Si", 0.5, 0.5, 0.3878], ["Si", 0.6667, 0.8333, 0.3878], ["Si", 0.5, 1.0, 0.3878], ["Si", 0.6667, 0.3333, 0.3878], ["Si", 0.8333, 0.6667, 0.3878], ["Si", 0.8333, 0.1667, 0.3878], ["C", 0.1667, 0.6667, 0.3736], ["C", 0.3333, 0.0, 0.3736], ["C", 0.1667, 0.1667, 0.3736], ["C", 0.3333, 0.5, 0.3736], ["C", 0.5, 0.8333, 0.3736], ["C", 0.5, 0.3333, 0.3736], ["C", 0.6667, 0.6667, 0.3736], ["C", 0.8333, 0.0, 0.3736], ["C", 0.6667, 0.1667, 0.3736], ["C", 0.8333, 0.5, 0.3736], ["C", 0.0, 0.8333, 0.3736], ["C", 0.0, 0.3333, 0.3736], ["H", 0.1667, 0.6667, 0.3497], ["H", 0.3333, 0.0, 0.3497], ["H", 0.1667, 0.1667, 0.3497], ["H", 0.3333, 0.5, 0.3497], ["H", 0.5, 0.8333, 0.3497], ["H", 0.5, 0.3333, 0.3497], ["H", 0.6667, 0.6667, 0.3497], ["H", 0.8333, 0.0, 0.3497], ["H", 0.6667, 0.1667, 0.3497], ["H", 0.8333, 0.5, 0.3497], ["H", 0.0, 0.8333, 0.3497], ["H", 0.0, 0.3333, 0.3497], ["Si", 0.9994, 0.4978, 0.0011], ["Si", 0.1622, 0.8294, 0.0003], ["Si", 0.0007, 0.0019, 0.0003], ["Si", 0.1698, 0.3424, 0.9988], ["Si", 0.3371, 0.677, 0.9979], ["Si", 0.3294, 0.1625, 0.0013], ["Si", 0.4968, 0.4962, 0.9995], ["Si", 0.6719, 0.8321, 0.9988], ["Si", 0.5069, 0.0007, 0.999], ["Si", 0.6609, 0.3318, 0.0007], ["Si", 0.8349, 0.6658, 0.9998], ["Si", 0.8358, 0.1699, 0.9998], ["C", 0.1673, 0.6675, 0.0139], ["C", 0.3343, 0.9963, 0.0124], ["C", 0.1677, 0.1712, 0.0136], ["C", 0.3358, 0.5073, 0.0129], ["C", 0.5065, 0.8363, 0.0131], ["C", 0.4958, 0.3298, 0.0146], ["C", 0.6665, 0.6642, 0.0129], ["C", 0.8338, 0.0009, 0.0132], ["C", 0.6667, 0.1678, 0.014], ["C", 0.8301, 0.4969, 0.0141], ["C", 0.0, 0.8343, 0.0147], ["C", 0.0017, 0.3333, 0.0143], ["Si", 0.167, 0.6669, 0.0562], ["Si", 0.3336, 0.9988, 0.056], ["Si", 0.1668, 0.1681, 0.0561], ["Si", 0.3337, 0.5019, 0.0556], ["Si", 0.5015, 0.8338, 0.0558], ["Si", 0.4991, 0.3326, 0.0567], ["Si", 0.6664, 0.6662, 0.0558], ["Si", 0.8332, 1.0, 0.0559], ["Si", 0.6665, 0.1667, 0.0563], ["Si", 0.8322, 0.499, 0.0563], ["Si", 0.9998, 0.8331, 0.0565], ["Si", 0.0004, 0.3331, 0.0563], ["C", 0.1667, 0.5, 0.0703], ["C", 0.3333, 0.8333, 0.0703], ["C", 0.1667, 1.0, 0.0703], ["C", 0.3333, 0.3333, 0.0703], ["C", 0.5, 0.6667, 0.0703], ["C", 0.5, 0.1667, 0.0703], ["C", 0.6667, 0.5, 0.0703], ["C", 0.8333, 0.8333, 0.0703], ["C", 0.6667, 1.0, 0.0703], ["C", 0.8333, 0.3333, 0.0703], ["C", 0.0, 0.6667, 0.0703], ["C", 0.0, 0.1667, 0.0703], ["Si", 0.1667, 0.5, 0.1127], ["Si", 0.3333, 0.8333, 0.1127], ["Si", 0.1667, 1.0, 0.1127], ["Si", 0.3333, 0.3333, 0.1127], ["Si", 0.5, 0.6667, 0.1127], ["Si", 0.5, 0.1667, 0.1127], ["Si", 0.6667, 0.5, 0.1127], ["Si", 0.8333, 0.8333, 0.1127], ["Si", 0.6667, 1.0, 0.1127], ["Si", 0.8333, 0.3333, 0.1127], ["Si", 0.0, 0.6667, 0.1127], ["Si", 0.0, 0.1667, 0.1127], ["C", 0.1667, 0.6667, 0.1268], ["C", 0.3333, 0.0, 0.1268], ["C", 0.1667, 0.1667, 0.1268], ["C", 0.3333, 0.5, 0.1268], ["C", 0.5, 0.8333, 0.1268], ["C", 0.5, 0.3333, 0.1268], ["C", 0.6667, 0.6667, 0.1268], ["C", 0.8333, 0.0, 0.1268], ["C", 0.6667, 0.1667, 0.1268], ["C", 0.8333, 0.5, 0.1268], ["C", 0.0, 0.8333, 0.1268], ["C", 0.0, 0.3333, 0.1268], ["Si", 0.1667, 0.6667, 0.169], ["Si", 0.3333, 0.0, 0.169], ["Si", 0.1667, 0.1667, 0.169], ["Si", 0.3333, 0.5, 0.169], ["Si", 0.5, 0.8333, 0.169], ["Si", 0.5, 0.3333, 0.169], ["Si", 0.6667, 0.6667, 0.169], ["Si", 0.8333, 0.0, 0.169], ["Si", 0.6667, 0.1667, 0.169], ["Si", 0.8333, 0.5, 0.169], ["Si", 0.0, 0.8333, 0.169], ["Si", 0.0, 0.3333, 0.169], ["C", 1.0, 0.5, 0.1829], ["C", 0.1667, 0.8333, 0.1829], ["C", 0.0, 0.0, 0.1829], ["C", 0.1667, 0.3333, 0.1829], ["C", 0.3333, 0.6667, 0.1829], ["C", 0.3333, 0.1667, 0.1829], ["C", 0.5, 0.5, 0.1829], ["C", 0.6667, 0.8333, 0.1829], ["C", 0.5, 1.0, 0.1829], ["C", 0.6667, 0.3333, 0.1829], ["C", 0.8333, 0.6667, 0.1829], ["C", 0.8333, 0.1667, 0.1829], ["Si", 1.0, 0.5, 0.2253], ["Si", 0.1667, 0.8333, 0.2253], ["Si", 0.0, 0.0, 0.2253], ["Si", 0.1667, 0.3333, 0.2253], ["Si", 0.3333, 0.6667, 0.2253], ["Si", 0.3333, 0.1667, 0.2253], ["Si", 0.5, 0.5, 0.2253], ["Si", 0.6667, 0.8333, 0.2253], ["Si", 0.5, 1.0, 0.2253], ["Si", 0.6667, 0.3333, 0.2253], ["Si", 0.8333, 0.6667, 0.2253], ["Si", 0.8333, 0.1667, 0.2253], ["C", 0.1667, 0.6667, 0.2394], ["C", 0.3333, 0.0, 0.2394], ["C", 0.1667, 0.1667, 0.2394], ["C", 0.3333, 0.5, 0.2394], ["C", 0.5, 0.8333, 0.2394], ["C", 0.5, 0.3333, 0.2394], ["C", 0.6667, 0.6667, 0.2394], ["C", 0.8333, 0.0, 0.2394], ["C", 0.6667, 0.1667, 0.2394], ["C", 0.8333, 0.5, 0.2394], ["C", 0.0, 0.8333, 0.2394], ["C", 0.0, 0.3333, 0.2394], ["H", 0.1667, 0.6667, 0.2634], ["H", 0.3333, 0.0, 0.2634], ["H", 0.1667, 0.1667, 0.2634], ["H", 0.3333, 0.5, 0.2634], ["H", 0.5, 0.8333, 0.2634], ["H", 0.5, 0.3333, 0.2634], ["H", 0.6667, 0.6667, 0.2634], ["H", 0.8333, 0.0, 0.2634], ["H", 0.6667, 0.1667, 0.2634], ["H", 0.8333, 0.5, 0.2634], ["H", 0.0, 0.8333, 0.2634], ["H", 0.0, 0.3333, 0.2634], ["O", 0.8022, 0.1332, 0.6514], ["Si", 0.7987, 0.4647, 0.7372], ["O", 0.1099, 0.2148, 0.7009], ["Al", 0.765, 0.6036, 0.6826], ["O", 0.0486, 0.3371, 0.9107], ["O", 0.4892, 0.3764, 0.8139], ["Al", 0.4595, 0.4282, 0.7117], ["Al", 0.9868, 0.6419, 0.9471], ["O", 0.6834, 0.3049, 0.7467], ["Al", 0.6508, 0.0037, 0.6735], ["Al", 0.1554, 0.65, 0.6709], ["O", 0.6841, 0.8289, 0.9618], ["Al", 0.109, 0.4562, 0.8393], ["Al", 0.4224, 0.4739, 0.8337], ["O", 0.1764, 0.3685, 0.9629], ["O", 0.8983, 0.7698, 0.7005], ["O", 0.2795, 0.1133, 0.751], ["Al", 0.9421, 0.4113, 0.9024], ["Al", 0.8632, 0.7688, 0.7393], ["Al", 0.8737, 0.547, 0.7895], ["O", 0.338, 0.1511, 0.6478], ["O", 0.3028, 0.2015, 0.8572], ["O", 0.843, 0.8976, 0.9091], ["Al", 0.2134, 0.946, 0.728], ["O", 0.9681, 0.451, 0.8624], ["Al", 0.3721, 0.716, 0.8201], ["O", 0.9656, 0.5795, 0.9115], ["O", 0.7441, 0.8179, 0.7513], ["O", 0.6392, 0.8287, 0.6521], ["Si", 0.2021, 0.3955, 0.9269], ["O", 0.6214, 0.0159, 0.7562], ["Al", 0.4094, 0.9426, 0.8672], ["O", 0.9698, 0.6667, 0.8186], ["Al", 0.3617, 0.7879, 0.7217], ["O", 0.8529, 0.6662, 0.9638], ["O", 0.1672, 0.9908, 0.694], ["O", 0.9068, 0.264, 0.7333], ["O", 0.1093, 0.4925, 0.7004], ["O", 0.8149, 0.4932, 0.7026], ["O", 0.0297, 0.3192, 0.8139], ["O", 0.0164, 0.9952, 0.8572], ["O", 0.0069, 0.1102, 0.7607], ["O", 0.3528, 0.9217, 0.7435], ["O", 0.8789, 0.7241, 0.8739], ["O", 0.486, 0.1618, 0.7909], ["Al", 0.0948, 0.269, 0.7847], ["Al", 0.7088, 0.1656, 0.7298], ["Al", 0.634, 0.8708, 0.7352], ["O", 0.517, 0.8242, 0.6993], ["Si", 0.9617, 0.8963, 0.8862], ["O", 0.8269, 0.181, 0.9639], ["Al", 0.9517, 0.1287, 0.7235], ["O", 0.0019, 0.5072, 0.9653], ["Al", 0.4964, 0.6581, 0.6735], ["O", 0.3195, 0.1447, 0.9629], ["O", 0.5334, 0.012, 0.9604], ["O", 0.646, 0.3324, 0.6503], ["O", 0.0167, 0.5115, 0.6497], ["O", 0.1443, 0.9463, 0.8047], ["O", 0.3202, 0.6578, 0.6521], ["O", 0.5053, 0.5313, 0.6483], ["Al", 0.8727, 0.5363, 0.8487], ["Al", 0.6153, 0.2646, 0.8863], ["O", 0.764, 0.4133, 0.8161], ["O", 0.0332, 0.0049, 0.6499], ["Al", 0.119, 0.0337, 0.7729], ["O", 0.0464, 0.8693, 0.7505], ["O", 0.421, 0.5927, 0.8035], ["O", 0.5029, 0.0143, 0.6501], ["O", 0.4705, 0.2409, 0.9091], ["Al", 0.6934, 0.5987, 0.8831], ["O", 0.5547, 0.7977, 0.9121], ["Al", 0.2156, 0.1569, 0.6753], ["O", 0.2823, 0.4906, 0.8534], ["Al", 0.3906, 0.2603, 0.7769], ["O", 0.8503, 0.6882, 0.649], ["O", 0.4063, 0.9368, 0.9059], ["O", 0.9567, 0.5098, 0.7569], ["Al", 0.4215, 0.6426, 0.8823], ["O", 0.4332, 0.7881, 0.857], ["O", 0.7868, 0.5882, 0.7584], ["Al", 0.3798, 0.5456, 0.7645], ["O", 0.4369, 0.4204, 0.7526], ["O", 0.3549, 0.5028, 0.6977], ["O", 0.4842, 0.4646, 0.9639], ["O", 0.3129, 0.5534, 0.9132], ["O", 0.0147, 0.004, 0.9643], ["Al", 0.6872, 0.1882, 0.9468], ["O", 0.5473, 0.1481, 0.8546], ["Al", 0.0538, 0.4404, 0.7371], ["Al", 0.4645, 0.999, 0.7748], ["O", 0.1283, 0.9891, 0.9074], ["O", 0.6146, 0.5925, 0.7003], ["O", 0.1442, 0.8279, 0.9614], ["O", 0.1836, 0.4309, 0.7606], ["O", 0.1864, 0.3152, 0.6499], ["O", 0.7027, 0.4445, 0.8708], ["O", 0.6598, 0.6263, 0.919], ["O", 0.2784, 0.2948, 0.9202], ["Al", 0.5095, 0.1868, 0.6713], ["O", 0.7713, 0.0183, 0.7099], ["O", 0.2426, 0.9116, 0.8517], ["O", 0.5441, 0.5891, 0.8634], ["O", 0.2052, 0.7598, 0.7039], ["O", 0.7473, 0.2635, 0.91], ["O", 0.2187, 0.213, 0.7963], ["Al", 0.1809, 0.0428, 0.8388], ["O", 0.3485, 0.7201, 0.9626], ["O", 0.1822, 0.6327, 0.8223], ["O", 0.6054, 0.1276, 0.697], ["O", 0.4141, 0.2628, 0.6952], ["O", 0.1404, 0.8019, 0.6498], ["O", 0.627, 0.3054, 0.9629], ["Al", 0.1504, 0.9907, 0.9474], ["Al", 0.1715, 0.7993, 0.8183], ["Al", 0.5772, 0.2741, 0.8219], ["O", 0.3737, 0.8666, 0.8027], ["Al", 0.1784, 0.391, 0.684], ["O", 0.4328, 0.7139, 0.7485], ["Al", 0.4439, 0.8502, 0.9348], ["Al", 0.0245, 0.8562, 0.6703], ["Si", 0.6903, 0.7859, 0.9273], ["Al", 0.2851, 0.1767, 0.8946], ["Al", 0.456, 0.3133, 0.9445]]}, "definitions": "The barrier for holes is the channel's valence edge less the insulator's, and that for electrons is the insulator's conduction edge less the channel's. By our own rule, the glass's valence edge passes over one filled level for every 20 anions, which in oxides usually puts it 0.2 to 0.7 eV under the highest, and with nitrogen can put it further. Its conduction edge passes over up to as many empty levels that are spread over fewer than ten atoms.", "run_times": ["r²SCAN and HSE06 on the channel's crystal (8 atoms): 8 s on 16 vCPUs (Intel Xeon).", "melt, quench and vibrations of the glass with PET-MAD, 6 runs (125 atoms): 2,697 to 4,099 s each on 4 vCPUs (AMD EPYC).", "r²SCAN relaxation of the glass in the DFT code, 6 runs (125 atoms): 99 to 333 s each on 16 vCPUs (AMD EPYC, Intel Xeon).", "levels of the glass in the DFT code, once with HSE06 and twice with dielectric-dependent PBE0, 6 runs (125 atoms): 133 to 356 s each on 16 vCPUs (AMD EPYC, Intel Xeon).", "melt and quench of the insulator on the channel with PET-MAD, 10 runs (292 atoms): 737 to 6,252 s each on 16 vCPUs (AMD EPYC, Intel Xeon).", "r²SCAN relaxation of the stack in the DFT code, 10 runs (388 atoms): 120 to 407 s each on 16 vCPUs (AMD EPYC, Intel Xeon)."]}